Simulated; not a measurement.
{"material": "amorphous La₀.₇Ti₀.₃O₁N₀.₄₃ on GaN", "family": "amorphous insulators on GaN and silicon carbide", "design": {"channel": "GaN", "host": "La", "guest": "Ti", "share": 0.3, "nitrogen": 0.3}, "what": "one cell of amorphous La₀.₇Ti₀.₃O₁N₀.₄₃", "formula": "La28Ti12N18O39", "method": "Quenched from the melt with the learned potential PET-MAD, which also gave the vibrations, and relaxed with its cell in r²SCAN (our DFT code). The gap with vibrations is from one snapshot, so its difference from the gap at rest is noisy. A gap is at Γ. It passes over one filled level for every 20 anions, and up to as many empty ones that are spread over fewer than ten atoms. The optical permittivity is from r²SCAN in VASP.", "check_against_measurements": {"summary": "Barriers for holes were compared with 18 photoemission values from three groups, mostly of simple oxides on GaN. A change of insulator within one group's values was 0.63 eV off, against 1.03 eV for predicting no change, but among the metal oxides alone it was hardly better than predicting no change. Barriers for electrons failed the same check (1.6 eV off, no better than no change), and oxynitrides, the interface's own dipole and the other properties are unchecked.", "properties": {"barrier for holes": {"bar": "missed, with an error in a change of 0.63 eV, where 0.5 was allowed and predicting no change gives 1.03", "least_change_taken_as_resolved": "0.65 eV"}}, "failed": {"barrier for electrons": "an error in a change of 1.63 eV, against a bar of 0.50 and 1.60 for predicting no change"}}, "known_limit": "Against 12 measured cases on GaN and SiC, ten of this method's conduction edges were within about 0.8 eV, as often high as low. MgO's was about 3 eV too low, and that of an oxide of Al and Ti 1.5 eV too high. So a change in the barrier for electrons between insulators was no better than predicting none.", "caveats": ["By our own rule, a cell is partly crystallised if its cations' strongest Bragg peak is over half a perfect crystal's. Glassy ones have 0.15 to 0.4 of it, and some lie between.", "The hybrid's gaps of these glasses can miss those of real films by about 2 eV either way. Silica's is 9.9 eV against a measured 8.9 (Afanas'ev and Stesmans, 2000), and MgO's barriers on GaN are 2.3 eV for holes and 0.1 for electrons, against a measured 1.2 and 2.8 (Supardan and colleagues, 2019)."], "quench_ps": 13.8, "partly_crystallised": false, "density_g_cm3": 5.314, "optical_permittivity_zz": 4.897, "gap_ev": {"r2scan": 2.623, "hse06": 3.457, "dielectric_dependent_pbe0": 3.846, "dielectric_dependent_pbe0_with_vibrations": 3.646}, "cations": {"La": {"anions_around": 6.071, "median_bond_angstrom": 2.471}, "Ti": {"anions_around": 4.25, "median_bond_angstrom": 1.889}}, "largest_force_left_ev_angstrom": 0.29, "structure_from_learned_potential": {"lattice_angstrom": [[11.846, 0.0, 0.0], [0.0, 11.846, 0.0], [0.0, 0.0, 11.846]], "sites_fractional": [["La", 0.0455, 0.104, 0.1237], ["O", 0.9403, 0.5784, 0.835], ["La", 0.5486, 0.4645, 0.5428], ["O", 0.9369, 0.0503, 0.9394], ["O", 0.5727, 0.1403, 0.9129], ["O", 0.8988, 0.3408, 0.7275], ["La", 0.5916, 0.1973, 0.7198], ["La", 0.0469, 0.4698, 0.7125], ["La", 0.7767, 0.7192, 0.0615], ["La", 0.0118, 0.5733, 0.4093], ["La", 0.9147, 0.7498, 0.7092], ["La", 0.2467, 0.3503, 0.0626], ["La", 0.3836, 0.444, 0.7876], ["O", 0.3826, 0.5336, 0.6228], ["O", 0.5677, 0.6547, 0.0969], ["O", 0.4462, 0.0434, 0.3839], ["Ti", 0.1683, 0.8834, 0.7417], ["O", 0.4488, 0.4118, 0.3923], ["La", 0.909, 0.2632, 0.4097], ["O", 0.1968, 0.9833, 0.1484], ["O", 0.7044, 0.905, 0.0973], ["N", 0.4254, 0.285, 0.1933], ["O", 0.4844, 0.4458, 0.9875], ["O", 0.5832, 0.4053, 0.7369], ["Ti", 0.7304, 0.458, 0.3378], ["N", 0.973, 0.8338, 0.0773], ["La", 0.8947, 0.3878, 0.1138], ["Ti", 0.7788, 0.9685, 0.6085], ["O", 0.6886, 0.6079, 0.9076], ["La", 0.4023, 0.0329, 0.9008], ["O", 0.3789, 0.2219, 0.7782], ["N", 0.1486, 0.2961, 0.7152], ["O", 0.2508, 0.2024, 0.4695], ["N", 0.0743, 0.3809, 0.4774], ["O", 0.1193, 0.8106, 0.6131], ["La", 0.7155, 0.004, 0.9224], ["O", 0.1973, 0.0438, 0.7271], ["O", 0.4381, 0.028, 0.0884], ["N", 0.6459, 0.5715, 0.3944], ["Ti", 0.2213, 0.8321, 0.1513], ["La", 0.3693, 0.0717, 0.5692], ["O", 0.2184, 0.5746, 0.8479], ["Ti", 0.3041, 0.7077, 0.8749], ["N", 0.0136, 0.1544, 0.5421], ["La", 0.0655, 0.6232, 0.0006], ["N", 0.7582, 0.079, 0.7227], ["N", 0.2095, 0.1816, 0.9524], ["La", 0.257, 0.3775, 0.3587], ["O", 0.9331, 0.9444, 0.6294], ["N", 0.2829, 0.5204, 0.2082], ["Ti", 0.9663, 0.8951, 0.9367], ["N", 0.2773, 0.7734, 0.0179], ["O", 0.8321, 0.8338, 0.8879], ["N", 0.7242, 0.8218, 0.6342], ["O", 0.6705, 0.4103, 0.2041], ["N", 0.3105, 0.8185, 0.7557], ["N", 0.343, 0.7904, 0.2591], ["La", 0.6748, 0.7683, 0.4356], ["N", 0.1154, 0.7259, 0.2371], ["O", 0.9166, 0.2138, 0.2224], ["O", 0.5708, 0.8685, 0.3018], ["N", 0.4494, 0.647, 0.8523], ["La", 0.4873, 0.502, 0.218], ["N", 0.0709, 0.8204, 0.8455], ["La", 0.7635, 0.9965, 0.2622], ["La", 0.3314, 0.1092, 0.2262], ["Ti", 0.4246, 0.8774, 0.3834], ["N", 0.4753, 0.7936, 0.5056], ["La", 0.2981, 0.7151, 0.5672], ["Ti", 0.1306, 0.2555, 0.557], ["O", 0.8873, 0.4531, 0.3199], ["La", 0.5391, 0.8182, 0.7279], ["O", 0.9002, 0.5814, 0.0943], ["La", 0.7685, 0.4457, 0.8264], ["O", 0.9595, 0.6026, 0.5836], ["La", 0.0721, 0.9701, 0.4779], ["Ti", 0.9783, 0.823, 0.2344], ["O", 0.7642, 0.3326, 0.9766], ["La", 0.5044, 0.8468, 0.1127], ["N", 0.9855, 0.9666, 0.294], ["O", 0.1744, 0.2431, 0.209], ["O", 0.7428, 0.9956, 0.4582], ["O", 0.7109, 0.3416, 0.4399], ["O", 0.2773, 0.9152, 0.4658], ["O", 0.6607, 0.1495, 0.2149], ["Ti", 0.2501, 0.6514, 0.2837], ["O", 0.0707, 0.4289, 0.033], ["O", 0.5045, 0.2265, 0.5517], ["O", 0.5493, 0.8915, 0.911], ["La", 0.9454, 0.1482, 0.7407], ["La", 0.5874, 0.2618, 0.0692], ["La", 0.555, 0.2229, 0.3636], ["O", 0.491, 0.0119, 0.7112], ["Ti", 0.2273, 0.1894, 0.8004], ["O", 0.214, 0.5953, 0.425], ["O", 0.8401, 0.7696, 0.2851], ["Ti", 0.5459, 0.587, 0.9576]]}, "structure_after_r2scan": {"lattice_angstrom": [[12.327, -0.489, 0.079], [-0.489, 11.221, -0.073], [0.079, -0.073, 12.085]], "sites_fractional": [["La", 0.0387, 0.1093, 0.1527], ["O", 0.9249, 0.5815, 0.8273], ["La", 0.5513, 0.4534, 0.5531], ["O", 0.9522, 0.0666, 0.9668], ["O", 0.5797, 0.1562, 0.8774], ["O", 0.8756, 0.3369, 0.7436], ["La", 0.6316, 0.1788, 0.6879], ["La", 0.0348, 0.4725, 0.7126], ["La", 0.7763, 0.7281, 0.0669], ["La", 0.0237, 0.5774, 0.4205], ["La", 0.8963, 0.7508, 0.718], ["La", 0.2377, 0.3935, 0.0682], ["La", 0.4364, 0.4191, 0.8085], ["O", 0.461, 0.6038, 0.6527], ["O", 0.5786, 0.6656, 0.1118], ["O", 0.4175, 0.0608, 0.3628], ["Ti", 0.1872, 0.8864, 0.7459], ["O", 0.4274, 0.4057, 0.418], ["La", 0.8876, 0.2518, 0.4429], ["O", 0.1793, 0.9874, 0.1047], ["O", 0.7058, 0.9177, 0.0968], ["N", 0.4333, 0.2934, 0.2002], ["O", 0.5646, 0.4391, 0.968], ["O", 0.6121, 0.3895, 0.7306], ["Ti", 0.7356, 0.4573, 0.3494], ["N", 0.9784, 0.8172, 0.0813], ["La", 0.8688, 0.364, 0.1306], ["Ti", 0.7863, 0.961, 0.5919], ["O", 0.6627, 0.6528, 0.8777], ["La", 0.4179, 0.0284, 0.8711], ["O", 0.3468, 0.2783, 0.6832], ["N", 0.1133, 0.2766, 0.7291], ["O", 0.2059, 0.156, 0.4791], ["N", 0.0664, 0.3733, 0.4949], ["O", 0.1646, 0.8429, 0.6026], ["La", 0.7232, 0.0283, 0.9296], ["O", 0.2454, 0.0505, 0.7545], ["O", 0.4497, 0.0519, 0.0651], ["N", 0.6429, 0.565, 0.4033], ["Ti", 0.193, 0.8299, 0.1454], ["La", 0.3733, 0.0861, 0.5628], ["O", 0.1768, 0.5671, 0.846], ["Ti", 0.2835, 0.6828, 0.8915], ["N", 0.9888, 0.1378, 0.5662], ["La", 0.0356, 0.6115, 0.9902], ["N", 0.7754, 0.0434, 0.728], ["N", 0.3086, 0.2783, 0.9095], ["La", 0.2508, 0.3691, 0.3667], ["O", 0.9169, 0.8878, 0.5712], ["N", 0.2961, 0.5251, 0.224], ["Ti", 0.9735, 0.9051, 0.9473], ["N", 0.2228, 0.7286, 0.027], ["O", 0.8379, 0.8474, 0.9044], ["N", 0.6972, 0.8159, 0.6056], ["O", 0.6713, 0.402, 0.2238], ["N", 0.31, 0.8086, 0.7857], ["N", 0.3237, 0.851, 0.2335], ["La", 0.6743, 0.7653, 0.4134], ["N", 0.1064, 0.7351, 0.2668], ["O", 0.8936, 0.1951, 0.2533], ["O", 0.5689, 0.8892, 0.3048], ["N", 0.4199, 0.6138, 0.9113], ["La", 0.4925, 0.5129, 0.2534], ["N", 0.0537, 0.8535, 0.8258], ["La", 0.7662, 0.0143, 0.2637], ["La", 0.3256, 0.103, 0.2], ["Ti", 0.423, 0.8715, 0.3577], ["N", 0.4107, 0.6986, 0.3711], ["La", 0.3203, 0.6994, 0.5652], ["Ti", 0.1116, 0.2413, 0.5696], ["O", 0.8856, 0.4597, 0.3277], ["La", 0.5549, 0.7833, 0.7442], ["O", 0.8448, 0.5431, 0.0423], ["La", 0.7608, 0.4427, 0.8627], ["O", 0.9708, 0.614, 0.5932], ["La", 0.0672, 0.969, 0.4771], ["Ti", 0.9738, 0.8145, 0.2394], ["O", 0.7702, 0.2778, 0.9855], ["La", 0.5124, 0.8674, 0.1072], ["N", 0.9902, 0.9686, 0.2931], ["O", 0.1819, 0.2488, 0.2031], ["O", 0.7545, 0.0476, 0.4639], ["O", 0.7128, 0.3392, 0.4514], ["O", 0.3817, 0.883, 0.5083], ["O", 0.6526, 0.1421, 0.2052], ["Ti", 0.2737, 0.6637, 0.2987], ["O", 0.0505, 0.4191, 0.0587], ["O", 0.5236, 0.2204, 0.5426], ["O", 0.5573, 0.894, 0.9121], ["La", 0.9455, 0.1598, 0.7717], ["La", 0.5703, 0.2496, 0.0634], ["La", 0.5519, 0.222, 0.3491], ["O", 0.4952, 0.0168, 0.6974], ["Ti", 0.2433, 0.2201, 0.7814], ["O", 0.2125, 0.5866, 0.4304], ["O", 0.8244, 0.7665, 0.2727], ["Ti", 0.5531, 0.5991, 0.9721]]}, "run_times": ["r²SCAN and HSE06 on the channel's crystal in our DFT code (4 atoms): 11 s on 16 vCPUs (Intel Xeon).", "melt, quench and vibrations of the glass with PET-MAD, 6 runs (97 atoms): 1,618 to 2,582 s each on 4 vCPUs (AMD EPYC).", "r²SCAN relaxation of the glass in our DFT code, 6 runs (97 atoms): 433 to 887 s each on 16 vCPUs (AMD EPYC, Intel Xeon).", "levels of the glass in our DFT code, once with HSE06 and twice with dielectric-dependent PBE0, 6 runs (97 atoms): 292 to 486 s each on 16 vCPUs (AMD EPYC, Intel Xeon).", "melt and quench of the insulator on the channel with PET-MAD, 10 runs (273 atoms): 710 to 1,673 s each on 16 vCPUs (AMD EPYC, Intel Xeon).", "r²SCAN relaxation of the stack in our DFT code, 10 runs (363 atoms): 516 to 1,423 s each on 16 vCPUs (AMD EPYC, Intel Xeon)."]}